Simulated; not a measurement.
{"formula": "Ti2TaNb", "space_group": "F-43m", "property": "optical response and colour of a metal", "method": {"name": "r²SCAN", "program": "dft", "known_error": "In our tests on 21 metals, its reflectance near 633 nm missed the measured one by 4 percentage points in the median, but by 19 to 28 in copper, TiN and AuAl₂, and in an earlier test by 38 in VN."}, "notes": ["The spectrum is that of independent particles, without local fields or spin–orbit coupling. The free electrons' damping isn't calculated, but taken as 0.1 eV. The transitions between bands are smeared by 0.1 eV, and their lifetimes, which would smooth peaks and dips, are left out.", "A reflectance is a flat surface's at normal incidence, and the colour is that of its mirror reflection in daylight. They and ε are means over polarisations. The film is free-standing and has that mean ε, and the sunlight is AM1.5G. The sphere is far smaller than the wavelength, and a value for a range is a mean over photon energy.", "These are the figures of the magnetic order that is given, and can change much with that order. The plasma energy and colour can be far off if the moments are false.", "The lowest plasmon is taken as the first energy at which ε₁ rises through zero with an ε₂ under 2, or under 5 if that zero is sharp. The strongest peak of energy loss can lie far higher. Over 8 eV ε₁ often grazes zero, so the plasmon can be many eV wide, and another zero could have counted. Its energy hasn't been tested against measurement.", "The remaining notes are on the crystal's structure and ground state.", "r²SCAN can give a metal moments that are too large, or that the real one lacks, and can choose the wrong order."], "structure": {"cell": {"a": 6.569}, "sites": [["Ti", "4a", 0, 0, 0], ["Ti", "4c", 0.25, 0.25, 0.25], ["Ta", "4b", 0.5, 0.5, 0.5], ["Nb", "4d", 0.75, 0.75, 0.75]], "relaxed_in": "r²SCAN", "starting_structure": "a calculated one from the Open Quantum Materials Database"}, "values": {"unscreened_plasma_energy_of_free_electrons_eV": 5.76, "lowest_plasmon_eV": 9.84, "interband_onset_eV": null, "reflectance_percent": {"450 nm": 47, "550 nm": 46, "633 nm": 49, "650 nm": 51}, "permittivity_at_633_nm": {"ε1": -1.4, "ε2": 13}, "interband_ε2": {"0.5 eV": 89, "0.75 eV": 44, "1 eV": 38, "1.25 eV": 29, "1.5 eV": 17, "2 eV": 13, "3 eV": 16, "5 eV": 12}, "plasmonic_quality_−ε1/ε2_at_633_nm": 0.11, "colour_CIELAB": {"L*": 74, "a*": 2, "b*": 0, "C*": 2}, "sunlight_absorbed_by_an_opaque_piece_percent": 37, "daylight_through_a_10_nm_film_percent": 30, "absorption_of_a_small_sphere_in_water_um2_per_um3": {"400 to 700 nm": 16, "700 to 1350 nm": 5.1}, "mean_interband_ε2_from_800_to_2500_nm": 39}, "ground_state": {"method": "r²SCAN", "program": "dft", "energy_above_hull_meV_per_atom": 43, "magnetic_order": "ferromagnetic"}, "notes_on_the_results": {"notes": ["The mean ε₁ first rises through zero at 2.04 eV, but with an ε₂ of 13 that is too damped to count as a plasmon. The lowest zero that is sharp, or has little loss, is the plasmon at 9.84 eV.", "Up to 8 eV, the mean ε₂ of the transitions between bands has local peaks of 21 at 4.4 eV and 5.0 at 7.6 eV. It is already over 1 at 0.3 eV, the lowest energy that is looked at, so no onset is given. A clear window, in which it stays under 1 just above the plasmon, is looked for only where the plasmon lies under 5 eV.", "Between 0.5 and 5 eV, a small sphere of it in water absorbs with its most prominent peak at 3.58 eV, where its cross-section for each volume is 24 μm² per μm³ and ε is 2.0 + 14i. By 5 eV that cross-section has risen further, to 36. The sphere's plasmon needs ε₁ near −3.5 and a small ε₂."]}, "run_times": {"this_property": ["r²SCAN single point with independent-particle optics (4 atoms, 14×14×14 k-mesh, 70 bands, k·p interpolation between the k-points, spin-polarised): 84 s on 4 vCPUs (AMD EPYC)."]}}